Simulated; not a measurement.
{"formula": "Ca2PdPt3As4", "space_group": "P-4m2", "property": "optical response and colour of a metal", "method": {"name": "r²SCAN", "program": "dft", "known_error": "In our tests on 21 metals, its reflectance near 633 nm missed the measured one by 4 percentage points in the median, but by 19 to 28 in copper, TiN and AuAl₂, and in an earlier test by 38 in VN."}, "notes": ["The spectrum is that of independent particles, without local fields or spin–orbit coupling. The free electrons' damping isn't calculated, but taken as 0.1 eV. The transitions between bands are smeared by 0.1 eV, and their lifetimes, which would smooth peaks and dips, are left out.", "A reflectance is a flat surface's at normal incidence, and the colour is that of its mirror reflection in daylight. They and ε are means over polarisations. The film is free-standing and has that mean ε, and the sunlight is AM1.5G. The sphere is far smaller than the wavelength, and a value for a range is a mean over photon energy. The dip is the lowest clear local minimum from 390 to 750 nm, and its place is only rough.", "The lowest plasmon is taken as the first energy at which ε₁ rises through zero with an ε₂ under 2, or under 5 if that zero is sharp. The strongest peak of energy loss can lie far higher. Over 8 eV ε₁ often grazes zero, so the plasmon can be many eV wide, and another zero could have counted. Its energy hasn't been tested against measurement."], "structure": {"cell": {"a": 4.386, "c": 9.985}, "sites": [["Ca", "2g", 0, 0.5, 0.2477], ["Pd", "1a", 0, 0, 0], ["Pt", "1b", 0.5, 0.5, 0], ["Pt", "2g", 0, 0.5, 0.623], ["As", "1c", 0.5, 0.5, 0.5], ["As", "1d", 0, 0, 0.5], ["As", "2g", 0, 0.5, 0.8665]], "relaxed_in": "r²SCAN", "starting_structure": "a calculated one from the Alexandria database"}, "values": {"unscreened_plasma_energy_of_free_electrons_eV": 3.95, "least_unscreened_plasma_energy_over_polarisations_eV": 3.22, "polarisation_of_plasmon_and_onset": "across c", "lowest_plasmon_eV": 15.03, "interband_onset_eV": null, "reflectance_percent": {"450 nm": 33, "550 nm": 46, "633 nm": 62, "650 nm": 64}, "permittivity_at_633_nm": {"ε1": -7.4, "ε2": 9.9}, "dip_in_reflectance": {"wavelength_nm": 440, "reflectance_percent": 33}, "interband_ε2": {"0.5 eV": 59, "0.75 eV": 39, "1 eV": 31, "1.25 eV": 28, "1.5 eV": 26, "2 eV": 9.1, "3 eV": 8.4, "5 eV": 6.7}, "plasmonic_quality_−ε1/ε2_at_633_nm": 0.75, "colour_CIELAB": {"L*": 75, "a*": 7, "b*": 16, "C*": 18}, "sunlight_absorbed_by_an_opaque_piece_percent": 42, "daylight_through_a_10_nm_film_percent": 45, "width_of_hyperbolic_range_eV": 0.0, "absorption_of_a_small_sphere_in_water_um2_per_um3": {"400 to 700 nm": 25, "700 to 1350 nm": 5.3}, "mean_interband_ε2_from_800_to_2500_nm": 34}, "ground_state": {"method": "r²SCAN", "program": "dft", "energy_above_hull_meV_per_atom": 98, "magnetic_order": "none"}, "notes_on_the_results": {"notes": ["The free electrons' plasma energy is 3.95 eV (4.3 across c and 3.2 along c). The plasmon is given for light polarised across c, where the crystal conducts best. That polarisation's ε₁ first rises through zero at 2.41 eV, but with an ε₂ of 7.9 that is too damped to count as a plasmon. The lowest zero that is sharp, or has little loss, is the plasmon at 15.03 eV.", "Up to 8 eV, the mean ε₂ of the transitions between bands has a local peak of 9.4 at 3.2 eV. For light polarised across c, the ε₂ of the transitions between bands is already over 1 at 0.3 eV, the lowest energy that is looked at, so no onset is given. A clear window, in which it stays under 1 just above the plasmon, is looked for only where the plasmon lies under 5 eV.", "At 633 nm, depending on the polarisation, it reflects 61% across c and 64% along c, a contrast of 3 points.", "Between 0.5 and 5 eV, a small sphere of it in water absorbs with its most prominent peak at 2.52 eV, where its cross-section for each volume is 31 μm² per μm³ and ε is −1.7 + 6.6i for the polarisation that absorbs most. By 5 eV that cross-section has risen further, to 49. The sphere's plasmon needs ε₁ near −3.5 and a small ε₂.", "From 7.26 eV to 8 eV, the highest that is looked at, ε₁ is negative for one polarisation and positive for another, and that is the widest of several such stretches. But to count as hyperbolic it has to be larger in size than ε₂ in both, and no such range is 0.05 eV wide. Within that stretch it comes nearest at 7.84 eV, where ε is −1.8 + 6.1i across c and 0.93 + 5.9i along c."]}, "run_times": {"this_property": ["r²SCAN single point with independent-particle optics (10 atoms, 294 k-points, 147-point k-mesh for the optics, 164 bands, k·p interpolation between the k-points): 98 s on 4 vCPUs (Intel Xeon)."]}}